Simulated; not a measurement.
{"formula": "CdAl4O7", "space_group": "C2/c", "property": "surface energy and band edges", "of": {"face": "(1 1 0)", "termination": "O, with Al at 0.18 Å beneath it as cut"}, "method": {"name": "r²SCAN on a slab, with HSE06 for the band edges that are marked so", "program": "dft", "known_error": "In our tests on ten faces, ionisation energies were on average 0.4 eV off in HSE06 and 0.8 in r²SCAN, and up to 1.1 and 1.7 too low (MgO), and seven faces' affinities 0.3 and 0.4 eV off on average, and up to 0.9 and 1.2; the surface energy is untested."}, "notes": ["The cut parts groups that share a corner in the crystal, and leaves the bridging O on only one of them. Such a face may bond again in a way that wasn't found, and lie much lower.", "The band edges are the crystal's own, and leave out the face's states in the gap.", "The cut breaks 4.9 Al–O (1.74 Å) and 4.9 Cd–O (2.25 Å) bonds per nm², for the two new faces together.", "The slab is bare and stoichiometric. A learned potential (PET-OMat) chose its cut and starting positions, from which r²SCAN relaxed it, with its middle held. A reconstruction may have been missed.", "The remaining notes are on the crystal's structure and ground state.", "The gap in r²SCAN is typically 20 to 30% too narrow, by our tests."], "structure": {"cell": {"a": 12.629, "b": 8.854, "c": 5.417, "beta": 105.39}, "sites": [["Cd", "4e", 0, 0.2101, 0.25], ["Al", "8f", 0.1226, 0.4383, 0.7388], ["Al", "8f", 0.1578, 0.0835, 0.8159], ["O", "4e", 0, 0.4712, 0.25], ["O", "8f", 0.1144, 0.0652, 0.0963], ["O", "8f", 0.1162, 0.2504, 0.648], ["O", "8f", 0.1962, 0.4461, 0.0715]], "relaxed_in": "r²SCAN", "starting_structure": "a calculated one from the Materials Project", "slab": {"atoms": 72, "thickness_A": 21.5, "surface_cell": {"a": 5.42, "b": 7.71, "gamma": 77.5}}}, "values": {"surface_energy_J_per_m2": 1.57, "ionisation_energy_eV": 6.98, "electron_affinity_eV": 3.17, "ionisation_energy_hse06_eV": 7.77, "electron_affinity_hse06_eV": 2.85, "gap_at_face_eV": 3.04, "filled_surface_states_above_valence_top_eV": 0.55, "empty_surface_states_below_conduction_bottom_eV": 0.21, "tensile_surface_stress_averaged_over_directions_N_per_m": 0.2, "outer_atoms_move_out_from_slab_middle_A": {"O": 0.06}}, "ground_state": {"method": "r²SCAN", "program": "dft", "energy_above_hull_meV_per_atom": 20, "magnetic_order": "none"}, "run_times": {"this_property": ["The learned potential PET-OMat, first guess at the structure, which DFT may not use (24 atoms): 10 s on 4 vCPUs (AMD EPYC).", "The learned potential PET-OMat, screening and relaxations of candidate slabs, 3 runs (at most 128 atoms): from 1.7 min (1 face) to 8.3 min (15 faces) on 16 vCPUs, summing to 12 min.", "r²SCAN relaxation in a fixed cell, 7 runs (cell with vacuum): from 19 s (72 atoms, 6 k-points, 6 steps) to 87 s (120 atoms, 6 k-points, 7 steps) on 16 vCPUs, summing to 5.4 min.", "r²SCAN single point, 11 runs (cell with vacuum): from 8 s (48 atoms, 6 k-points) to 86 s (120 atoms, 6 k-points) on 16 vCPUs, summing to 5.4 min.", "r²SCAN single point, 3 runs (24 atoms): from 13 s (48 k-points) to 19 s (42 k-points) on 4 vCPUs (Intel Xeon), summing to 48 s.", "r²SCAN single point (48 atoms, 12 k-points, cell with vacuum): 16 s on 16 vCPUs (AMD EPYC).", "r²SCAN single point with band energies, 4 runs (cell with vacuum): from 59 s to 91 s (both of those: 120 atoms, 6 k-points, bands at 17 k-points) on 16 vCPUs, summing to 4.9 min.", "r²SCAN single point with band energies, 2 runs (24 atoms, bands at 1 k-point): 15 s (30 k-points) and 16 s (36 k-points) on 4 vCPUs (Intel Xeon).", "HSE06 single point with band energies (24 atoms, 30 k-points, bands at 2 k-points): 26 s on 16 vCPUs (AMD EPYC).", "HSE06 single point, 4 runs (cell with vacuum): from 46 s (48 atoms, 6 k-points) to 80 s (72 atoms, 4 k-points) on 16 vCPUs, summing to 4.2 min.", "r²SCAN relaxation in a fixed cell (48 atoms, 6 k-points, cell with vacuum, 7 steps): 37 s on 4 vCPUs (Intel Xeon 6975P-C).", "Together these used 8.8 vCPU-hours.", "These runs were for 4 cuts of its faces together."]}}